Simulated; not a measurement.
{"formula": "Sr2PdCu2", "space_group": "C2/c", "property": "relaxed structure and formation energy", "method": {"name": "r²SCAN", "program": "dft", "known_error": "On alloys and other crystals with few anions or none in our tests, it missed measured formation enthalpies by 0.05 eV per atom and volumes by 1.5% on average. Its competing phases and elements may have used any of our builds. Put on one zero, their energies agreed within 0.13 meV per atom in nine of ten, but about one magnetic run in fifty ended in another state."}, "notes": ["A learned potential took the relaxation's first steps, and DFT finished it. No distortion of lower symmetry was looked for, except any that an order of spins or orbitals brings, so the crystal may be unstable against one.", "The hull is built from a list of measured and predicted phases of these elements, in the same method. Most of those were relaxed by a learned potential and then loosely by DFT, which in a few left the potential's cell as it was.", "In our tests the cohesive energies of 22 transition metals missed by 0.4 eV per atom on average, and a compound carries its elements' errors in proportion.", "The states at the Fermi level are averaged over about 0.1 eV.", "The formation energy is relative to fcc Sr (ferromagnetic in r²SCAN, unlike the real metal; the moments lower that metal by about 8 meV per Sr atom), fcc Pd (ferromagnetic in r²SCAN, unlike the real metal; the moments lower that metal by about 10 meV per Pd atom) and fcc Cu.", "Our list of phases has no other structure of this formula, so none was compared."], "structure": {"cell": {"a": 9.302, "b": 5.796, "c": 8.675, "beta": 102.06}, "sites": [["Sr", "8f", 0.1547, 0.1236, 0.1551], ["Pd", "4e", 0, 0.6156, 0.25], ["Cu", "8f", 0.1227, 0.3768, 0.505]], "relaxed_in": "r²SCAN", "before_relaxation": {"source": "a calculated one from the Alexandria database", "space_group": "C2/c", "cell": {"a": 9.496, "b": 5.834, "c": 8.671, "beta": 102.54}, "sites": [["Sr", "8f", 0.1533, 0.1282, 0.1542], ["Pd", "4e", 0, 0.6226, 0.25], ["Cu", "8f", 0.1267, 0.3738, 0.5047]]}}, "values": {"formation_energy_eV_per_atom": -0.206, "energy_above_hull_meV_per_atom": 90, "cohesive_energy_eV_per_atom": 3.3, "band_gap_eV": 0.0, "states_at_fermi_level_per_eV_per_atom": 0.48, "unenhanced_sommerfeld_coefficient_mJ_per_K2_per_mol_of_atoms": 1.12, "density_g_per_cm3": 5.94, "volume_Å3_per_atom": 22.87, "magnetic_order": "none", "dimensions_of_bonding": 3, "is_polar": false, "nearest_neighbours_Å": {"Pd–Cu": 2.61, "Sr–Cu": 3.04}, "neighbours": {"Sr": "6 Cu at 3.04 to 3.44 Å, 4 Pd at 3.15 to 3.82 Å and 5 Sr at 3.60 to 3.81 Å", "Pd": "4 Cu (2 at 2.61 and 2 at 2.66 Å) and 8 Sr at 3.15 to 3.82 Å [distorted icosahedron]", "Cu": "2 Pd at 2.61 and 2.66 Å, 2 Cu at 2.68 and 2.80 Å and 6 Sr at 3.04 to 3.44 Å"}, "lowest_mixture_of_other_formulas": [{"formula": "Sr3Pd2", "space_group": "R-3", "share_of_atoms": 0.5, "formation_energy_eV_per_atom": -0.538, "structure_is_by_analogy": true}, {"formula": "SrCu3", "space_group": "R-3m", "share_of_atoms": 0.36, "formation_energy_eV_per_atom": -0.062, "structure_is_from": "OQMD"}, {"formula": "SrCu13", "space_group": "Fm-3c", "share_of_atoms": 0.14, "formation_energy_eV_per_atom": -0.031, "structure_is_by_analogy": true}], "energy_above_that_mixture_meV_per_atom": 90}, "notes_on_the_results": {"notes": ["No lower state came from starting with parallel spins."]}, "run_times": {"relaxation_and_ground_state": ["The learned potential PET-MAD, first guess at the structure, which DFT may not use (10 atoms): 12 s on 4 vCPUs (Intel Xeon).", "r²SCAN single point, 2 runs (10 atoms): 20 s (48 k-points, spin-polarised) and 22 s (144 k-points, light settings) on 4 vCPUs (Intel Xeon).", "r²SCAN single point, 3 runs (10 atoms): from 6 s (144 k-points, spin-polarised, light settings) to 17 s (405 k-points) on 16 vCPUs, summing to 33 s.", "r²SCAN relaxation (10 atoms, 192 k-points, 6 steps): 10 s on 16 vCPUs (AMD EPYC).", "r²SCAN single point with band energies (10 atoms, 196 k-points, bands at 298 k-points): 19 s on 16 vCPUs (Intel Xeon).", "Together these used 20 vCPU-minutes."]}}